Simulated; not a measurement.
{"formula": "CsAsOF4", "space_group": "P2_1/c", "property": "lattice thermal conductivity", "of": {"temperature_K": 300}, "method": {"name": "the phonons' Boltzmann equation with three-phonon, four-phonon and isotope scattering, and wave-like tunnelling between branches, on forces from r²SCAN", "program": "The DFT code, phono3py 4.13 and FourPhonon 1.3, with our own scripts for the force constants", "known_error": "In our test of r²SCAN near 300 K on 7 crystals with such strongly damped phonons, it was typically a factor of 1.4 from the measured value, and mostly too low."}, "notes": ["The crystal is taken as perfectly ordered, and any mixing of its elements on one kind of site, as in a solid solution, would usually lower the conductivity, and greatly if their masses differ widely.", "The conductivity is a mean over directions, for the perfect lattice as it is at 0 K, whether or not that survives to this temperature.", "The force constants were fitted to the forces in 70 randomly displaced supercells, with Born charges found by perturbation theory with r²SCAN.", "The strongest bonds set the cubic forces' share, which says little of a loosely held atom.", "The carriers' medians are weighted by the heat that each mode carries, and that of the free path needn't be the product of the other two. These medians follow whichever modes still carry the heat, so more scattering can raise them.", "Branches are counted from the lowest at each wavevector.", "The phonons' mesh has 189 wavevectors, and a listed mode's share of the heat is that of all its equivalent wavevectors together. The modes nearest Γ also stand for the longer waves that the mesh misses, so their shares, and those of the lowest frequencies, depend on the mesh. The four-phonon rates are sampled at random, so the lifetime and share of a mode that is scattered mostly that way can be far off.", "Tunnelling between branches is in the conductivity, and is left out of the shares of the heat and of the medians.", "Wavevectors q are in the reciprocal axes of the conventional cell.", "The remaining notes are on the crystal's structure and ground state.", "The gap of a halide in r²SCAN is typically 25 to 35% too narrow, by our tests."], "caution": "Some of these results are doubtful; see the notes after them.", "structure": {"cell": {"a": 5.179, "b": 6.489, "c": 14.145, "beta": 96.16}, "sites": [["Cs", "4e", 0.0984, 0.1216, 0.1558], ["As", "4e", 0.4662, 0.609, 0.0779], ["O", "4e", 0.2968, 0.0869, 0.5053], ["F", "4e", 0.2238, 0.6168, 0.1563], ["F", "4e", 0.3009, 0.685, 0.5159], ["F", "4e", 0.3543, 0.2022, 0.854], ["F", "4e", 0.376, 0.5764, 0.8426]], "relaxed_in": "r²SCAN", "starting_structure": "a calculated one from the Materials Project"}, "values": {"conductivity_W_per_m_K": 0.53, "conductivity_by_axis_W_per_m_K": {"a": 0.47, "b": 0.56, "c": 0.53}, "principal_conductivities_W_per_m_K": [0.46, 0.56, 0.56], "isotopically_pure_conductivity_W_per_m_K": 0.53, "conductivity_in_100_nm_grains_W_per_m_K": 0.5, "conductivity_by_axis_within_one_100_nm_grain_W_per_m_K": {"a": 0.45, "b": 0.54, "c": 0.51}, "frequency_below_which_heat_is_carried_in_100_nm_grains_cm-1": {"50%": 31, "90%": 371}, "percent_of_heat_by_the_lowest_three_branches_in_100_nm_grains": 55, "lattice_thermal_diffusivity_mm2_per_s": 0.27, "isochoric_heat_capacity_MJ_per_m3_K": 1.93, "heat_carriers": {"median_free_path_nm": 4.7, "median_speed_km_per_s": 1.4, "median_lifetime_ps": 3.4, "percent_of_heat_capacity_that_carries_half_the_heat": 1.3}, "frequency_below_which_heat_is_carried_cm-1": {"50%": 29, "90%": 365}, "percent_of_heat_by_frequency_cm-1": {"0 to 100": 85, "100 to 200": 0, "200 to 300": 0, "300 to 400": 7, "400 to 500": 1, "500 to 600": 2, "600 to 700": 4, "over 700": 2}, "percent_of_heat_by_branch": {"1": 20, "2": 21, "3": 16, "4": 7, "5": 6, "6": 2, "7 to 84": 27}, "modes_that_carry_the_most_heat": [{"branch": 3, "at": "q = (1/9, 0, 0)", "equivalent_wavevectors": 2, "frequency_cm-1": 17, "speed_km_per_s": 2.5, "lifetime_ps": 14, "percent_of_heat": 4.3}, {"branch": 2, "at": "q = (0, 0, 1/3)", "equivalent_wavevectors": 2, "frequency_cm-1": 13, "speed_km_per_s": 1.6, "lifetime_ps": 22, "percent_of_heat": 3.4}, {"branch": 1, "at": "q = (1/9, 1/7, 0)", "equivalent_wavevectors": 4, "frequency_cm-1": 11, "speed_km_per_s": 1.4, "lifetime_ps": 15, "percent_of_heat": 2.6}, {"branch": 3, "at": "q = (0, 1/7, 0)", "equivalent_wavevectors": 2, "frequency_cm-1": 18, "speed_km_per_s": 2.4, "lifetime_ps": 9.0, "percent_of_heat": 2.6}, {"branch": 2, "at": "q = (1/9, 1/7, 0)", "equivalent_wavevectors": 4, "frequency_cm-1": 17, "speed_km_per_s": 1.9, "lifetime_ps": 6.7, "percent_of_heat": 2.1}, {"branch": 2, "at": "q = (1/9, 2/7, 0)", "equivalent_wavevectors": 4, "frequency_cm-1": 26, "speed_km_per_s": 1.9, "lifetime_ps": 6.3, "percent_of_heat": 1.7}, {"branch": 3, "at": "q = (1/9, 1/7, 0)", "equivalent_wavevectors": 4, "frequency_cm-1": 27, "speed_km_per_s": 2.2, "lifetime_ps": 4.0, "percent_of_heat": 1.7}, {"branch": 1, "at": "q = (1/9, 1/7, 1/3)", "equivalent_wavevectors": 4, "frequency_cm-1": 19, "speed_km_per_s": 1.6, "lifetime_ps": 7.6, "percent_of_heat": 1.5}], "heat_capacity_weighted_anharmonic_linewidth_percent_of_frequency": 6.3, "that_linewidth_without_four_phonon_scattering_percent": 2.8, "cubic_forces_at_classical_thermal_displacements_percent_of_harmonic": 15, "four_phonon_percent_of_heat_carrying_phonons_scattering": 26, "tunnelling_percent_of_conductivity": 39}, "ground_state": {"method": "r²SCAN", "program": "dft", "energy_above_hull_meV_per_atom": 0, "magnetic_order": "none"}, "notes_on_the_results": {"notes": ["The direction of the lowest principal value lies 25° from a.", "The conductivity would be 36% higher without four-phonon scattering, and unchanged in the relaxation-time approximation.", "Our own correction for the longest sound waves, which phono3py's mesh samples poorly, gives 9% of the conductivity.", "The grains' walls are taken to scatter every phonon. The conductivity in grains includes 0.20 W/(m K) of tunnelling, which was calculated again with the walls' scattering added to the modes' widths. The values by axis within one grain include tunnelling.", "Tunnelling isn't calculated again for the mean values without four-phonon scattering and with one isotope of each element, but is held at 0.20 W/(m K).", "By the fitted force constants, the lowest optical mode at Γ is 24 cm⁻¹, moving the atoms mostly along a, with 43% of its kinetic energy on Cs, 26% on F and 25% on As; and the lowest mode of the waves that double the cell, at q = (0, 0, 1/2), is 15 cm⁻¹, moving the atoms mostly along a, with 44% of its kinetic energy on Cs, 26% on F and 25% on As. Under 40 cm⁻¹ the fit can be off by tens of cm⁻¹, and can hide a weak instability. A mode can be low because its atoms are heavy, so these shares needn't show which atom is held most loosely.", "At 300 K its phonons are strongly damped. Heat then also shifts their frequencies, which is left out, and can change the value by a third or more.", "A separate calculation of its harmonic spectrum, by frozen waves, found no imaginary mode at its own wavevectors."]}, "run_times": {"this_property": ["Drawing of randomly displaced supercells: 3 s on 4 vCPUs (Intel Xeon).", "r²SCAN single point, 66 runs: from 9 s (140 atoms, 1 k-point) to 43 s (140 atoms, 6 k-points) on 16 vCPUs, summing to 17 min.", "r²SCAN single point, 8 runs (84 atoms, 2 k-points): 19 to 27 s each on 4 vCPUs, summing to 3.3 min.", "r²SCAN DFPT permittivity and Born charges with their ground state (28 atoms, 24 k-points, further k-points of its own for the field's response): 22 s on 16 vCPUs (AMD EPYC).", "phono3py and FourPhonon, phonon Boltzmann transport with three-phonon scattering and randomly sampled four-phonon processes, after a fit of force constants to given forces (28 atoms, 189 three-phonon q-points): 11 min on 16 vCPUs (AMD EPYC).", "Together these used 7.7 vCPU-hours."]}}